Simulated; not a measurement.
{"formula": "Ca6ZrSe8", "space_group": "Fm-3m", "property": "relaxed structure and formation energy", "method": {"name": "r²SCAN+rVV10", "program": "dft", "known_error": "On compounds with a large volume per atom in our tests, it missed measured formation enthalpies by 0.06 eV per atom and volumes by 1.7% on average. Its competing phases and elements may have used any of our builds. Put on one zero, their energies agreed within 0.13 meV per atom in nine of ten, but about one magnetic run in fifty ended in another state."}, "notes": ["A learned potential took the relaxation's first steps, and DFT finished it. No distortion of lower symmetry was looked for, except any that an order of spins or orbitals brings, so the crystal may be unstable against one.", "The hull is built from a list of measured and predicted phases of these elements, in the same method. Most of those were relaxed by a learned potential and then loosely by DFT, which in a few left the potential's cell as it was.", "In our tests the cohesive energies of 22 transition metals missed by 0.4 eV per atom on average, and a compound carries its elements' errors in proportion.", "A label such as Se1 counts that element's sites, in the structure's order.", "The formation energy is relative to fcc Ca, ω-Zr (lower in r²SCAN+rVV10 than its usual form) and trigonal Se.", "Our list of phases has no other structure of this formula, so none was compared.", "The gap in r²SCAN+rVV10 is typically 20 to 30% too narrow, by our tests."], "values": {"formation_energy_eV_per_atom": -2.171, "energy_above_hull_meV_per_atom": 12, "cohesive_energy_eV_per_atom": 4.9, "band_gap_eV": 1.99, "gap_is_direct": true, "least_direct_gap_eV": 1.99, "density_g_per_cm3": 3.98, "volume_Å3_per_atom": 26.83, "magnetic_order": "none", "dimensions_of_bonding": 3, "is_polar": false, "nearest_neighbours_Å": {"Zr–Se": 2.73, "Ca–Se": 2.93}, "neighbours": {"Ca": "6 Se (2 at 2.93 and 4 at 2.94 Å) [CaSe₆ octahedron, angles 82 to 98°]", "Zr": "6 Se at 2.73 Å [ZrSe₆ octahedron]", "Se1": "6 Ca at 2.93 Å", "Se2": "1 Zr at 2.73 Å and 4 Ca at 2.94 Å"}, "lowest_mixture_of_other_formulas": [{"formula": "CaSe", "space_group": "Fm-3m", "share_of_atoms": 0.8, "formation_energy_eV_per_atom": -2.337, "structure_is_from": "the Materials Project"}, {"formula": "ZrSe2", "space_group": "P-3m1", "share_of_atoms": 0.2, "formation_energy_eV_per_atom": -1.57, "structure_is_from": "the Materials Project"}], "energy_above_that_mixture_meV_per_atom": 12}, "structure": {"cell": {"a": 11.72}, "sites": [["Ca", "24d", 0, 0.25, 0.25], ["Zr", "4a", 0, 0, 0], ["Se", "8c", 0.25, 0.25, 0.25], ["Se", "24e", 0.2331, 0, 0]], "relaxed_in": "r²SCAN+rVV10", "before_relaxation": {"source": "a calculated one, made by putting other elements into a structure from the Materials Project or the Crystallography Open Database and relaxing it with the learned potential PET-OMat", "space_group": "Fm-3m", "cell": {"a": 11.852}, "sites": [["Ca", "24d", 0, 0.25, 0.25], ["Zr", "4a", 0, 0, 0], ["Se", "8c", 0.25, 0.25, 0.25], ["Se", "24e", 0.2315, 0, 0]]}}, "notes_on_the_results": {"notes": ["Through its 6 Se, Ca shares edges with 8 Ca and 2 Zr, and corners with 6 Ca (Ca–Se–Ca 172 to 180°). Through its 6 Se, Zr shares edges with 12 Ca.", "No moments survive from a start with parallel spins.", "The band gap is direct, at Γ."]}, "run_times": {"relaxation_and_ground_state": ["The learned potential PET-MAD, first guess at the structure, which DFT may not use (15 atoms): 8 s on 4 vCPUs (Intel Xeon).", "r²SCAN+rVV10 single point, 2 runs (15 atoms): 13 s (5×5×5 k-mesh) and 15 s (3×3×3 k-mesh, spin-polarised) on 4 vCPUs (AMD EPYC).", "r²SCAN+rVV10 relaxation (15 atoms, 3×3×3 k-mesh, 5 steps): 12 s on 4 vCPUs (AMD EPYC).", "r²SCAN+rVV10 single point with band energies, 2 runs (15 atoms, 3×3×3 k-mesh): 8 s (bands at 2 k-points) and 19 s (bands at 22 k-points) on 4 vCPUs (AMD EPYC).", "Together these used 5.0 vCPU-minutes."]}}